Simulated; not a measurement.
{"formula": "MnIn2O4", "space_group": "Fd-3m", "property": "magnetic ground state among collinear orders", "method": {"name": "r²SCAN+U (U = 1.7 eV on Mn)", "program": "dft", "known_error": "On oxides and halides with a U in our tests, it told rightly whether a magnet has a net moment or is an antiferromagnet in 158 of 184, missed measured ordered moments by 0.3 μB on average, and gave an order to 10 of 11 that really have none. Its competing phases and elements may have used one too. Put on one zero, their energies agreed within 0.13 meV per atom in nine of ten, but about one magnetic run in fifty ended in another state."}, "notes": ["The moments are spins alone, and a site's is that within a sphere whose radius is about 0.4 of its atom's shortest bond.", "In our tests on oxides of divalent Mn or Ni, the gap in r²SCAN with a U was mostly too narrow, by up to 1.8 eV."], "caution": "Some of these results are doubtful; see the notes after them.", "values": {"magnetic_order": "antiferromagnetic", "kind_of_order_is_decided_in_this_method": true, "net_moment_μB_per_formula_unit": 0.0, "site_moments_μB": {"Mn": [4.15, -4.15], "O": [0.03, -0.03]}, "list_of_orders": [{"order": "the ground state's order (spins opposed in all of the Mn–Mn pairs at 3.92 Å)", "energy_meV_per_magnetic_atom": -11.2}, {"order": "spins opposed in 3/4 of the Mn–Mn pairs at 3.92 Å", "energy_meV_per_magnetic_atom": -9.1}, {"order": "spins opposed in half of the Mn–Mn pairs at 3.92 Å", "energy_meV_per_magnetic_atom": -6.6}, {"order": "spins opposed in 1/4 of the Mn–Mn pairs at 3.92 Å", "energy_meV_per_magnetic_atom": -3.6}, {"order": "parallel spins", "energy_meV_per_magnetic_atom": 0}]}, "structure": {"origin_choice": 2, "cell": {"a": 9.049}, "sites": [["Mn", "8a", 0.125, 0.125, 0.125], ["In", "16d", 0.5, 0.5, 0.5], ["O", "32e", 0.2589, 0.2589, 0.2589]], "relaxed_in": "r²SCAN+U (U = 1.7 eV on Mn)", "starting_structure": "a calculated one from the Open Quantum Materials Database"}, "ground_state": {"method": "r²SCAN+U", "program": "dft", "energy_above_hull_meV_per_atom": 0}, "notes_on_the_results": {"notes": ["By their coarse meshes of k-points, the list's energies can be several meV off.", "Spins are opposed in all of the Mn–Mn pairs at 3.92 Å. The spins form alternating (100) layers, 2.3 Å apart.", "This is the lowest state found from five collinear starts. The list's distances and energies, per Mn, are from rougher runs with fewer k-points, on the structure relaxed from parallel spins. With the full k-points, and relaxed only where that promised a gain, this state lies 10.9 meV per Mn below parallel spins. Relaxing this order promised next to no gain, so its structure is the one to which the parallel start relaxed."]}}